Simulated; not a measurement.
{"formula": "Ca2Pt4ZnAl3", "space_group": "P-4m2", "property": "orbital make-up of the electronic states", "method": {"name": "r²SCAN, with Löwdin's projections of the states", "program": "our DFT code", "known_error": "In our tests on 61 crystals, our DFT code and VASP agreed within 0.05 eV on a centre and 1 point on a share nine times in ten, but another choice of orbitals often changes a share by 10 to 60% of itself, and typically moves a centre by 0.1 eV, or by 0.3 for an early metal's d and 0.7 for a metal's p."}, "notes": ["Our DFT code projects the states on free atoms' orbitals, made orthogonal by Löwdin's method, and our own script averages over energy, so counts and shares are approximate.", "A shell's centre is the mean energy of the middle 80% of its filled states, over all its element's atoms, and its marks are the means around their 10% and 90% points. Its count includes its share of the bonds, so a formally empty shell has one too.", "In our tests against measurement (in arXiv:1505.05245 and arXiv:2007.11150), r²SCAN put the d states of Zn and Cd 1.6 to 3.2 eV too high.", "Energies are from the Fermi level, and states are counted down to −12 eV, or −17 for Zn 3d and Al 3p. A shell may have gaps between its marks, so its centre is a mean and needn't be a level. Weight in a distant band can pull a mark far out, and the centre too.", "Densities of states are of both spins, and are converged to about 5%, except beside narrow peaks and in dips. Those at the Fermi level are averaged over about 0.1 eV, so beside a steep edge they take in its tail.", "The rest of the states lies in shells that aren't named, such as most elements' outer s, or in no orbital, as between the atoms. Most metals' empty p shells aren't projected on, so their neighbours' counts and shares take in part of that weight.", "The empty d shell of Ca is projected on for the shares, and not for the counts.", "The d shell of Ca is wide enough to take in part of the neighbours' states, so its weight at the Fermi level can be too high.", "These states are calculated without spin–orbit coupling, which would split Pt 5d."], "structure": {"cell": {"a": 4.145, "c": 10.722}, "sites": [["Ca", "2g", 0, 0.5, 0.2544], ["Pt", "1a", 0, 0, 0], ["Pt", "1b", 0.5, 0.5, 0], ["Pt", "2g", 0, 0.5, 0.6394], ["Zn", "1c", 0.5, 0.5, 0.5], ["Al", "1d", 0, 0, 0.5], ["Al", "2g", 0, 0.5, 0.8698]], "relaxed_in": "r²SCAN", "starting_structure": "a calculated one from the Alexandria database"}, "values": {"filled_shells": {"Pt 5d": {"electrons_per_atom": 9.2, "centre_eV": -3.87, "lower_mark_eV": -5.6, "upper_mark_eV": -2.5}, "Zn 3d": {"electrons_per_atom": 10.0, "centre_eV": -7.48, "lower_mark_eV": -7.7, "upper_mark_eV": -6.7}, "Al 3p": {"electrons_per_atom": 2.4, "centre_eV": -3.54, "lower_mark_eV": -6.7, "upper_mark_eV": -0.5}}, "states_at_the_fermi_level_per_eV_per_atom": 0.36, "mean_states_per_eV_per_atom_in_ranges_from_the_fermi_level": {"−1.5 to 0 eV": 0.29, "−0.3 to 0 eV": 0.34, "0 to 0.3 eV": 0.43, "0 to 1.5 eV": 0.45}, "shares_at_the_fermi_level_percent": {"Al 3p": 37, "Ca 3d": 19, "Pt 5d": 18, "the rest": 25}, "states_at_the_fermi_level_per_eV_per_atom_of_its_element": {"Ca 3d": 0.34, "Pt 5d": 0.17, "Zn 3d": 0.01, "Al 3p": 0.45}}, "ground_state": {"method": "r²SCAN", "program": "our DFT code", "energy_above_hull_meV_per_atom": 7, "magnetic_order": "none"}, "notes_on_the_results": {"notes": ["Within 1.5 eV of the Fermi level the density of states, per eV and atom and averaged over about 0.1 eV, is highest (0.52) at +0.50 eV. Within 1.5 eV of the Fermi level it is lowest (0.23) at −1.35 eV."]}, "run_times": {"this_property": ["Our DFT code, r²SCAN single point with density of states, 2 runs (10 atoms, 324 k-points, 1,536-point k-mesh for the density of states): 24 to 31 s each on 16 vCPUs (AMD EPYC).", "Of these, the runs added for the analysis of the shells (methods run: r²SCAN) used 8.3 vCPU-minutes.", "Of these, the runs added for the analysis of the Fermi level (methods run: r²SCAN) used 6.4 vCPU-minutes.", "A calculation may also rest on runs that weren't added for it."]}}